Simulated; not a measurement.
{"film": "amorphous In–Ga–Zn oxide (In:Ga:Zn = 2:1:3)", "defect": "an oxygen vacancy", "method": "Plane-wave PAW DFT in VASP 6.6.1, with the potentials In_d, Ga_d_GW, Zn, O and H, at 450 eV, in a periodic amorphous cell of about 72 metal atoms, made self-consistent at the one k-point (¼, ¼, ¼). Each run begins with a rough one in PBEsol, which in a charged cell gives a BRMIX warning, as it starts from neutral atoms. Every run is a single point at a structure that r²SCAN relaxed in our DFT code, in a cell that a learned potential had quenched. A defect's structure is a minimum from a search about one site. It needn't be the lowest there, nor its charge the stable one. The cell has one defect for about 100 O, and a uniform background cancels any charge. Its O are matched to the perfect film's by the least movement, which also names any vacant site, and a distance from the defect is from the nearest of that site and its H. r²SCAN and LAK are meta-GGAs, and HSE06 is a screened hybrid. A shift is a core electron's binding energy, as XPS sees it, less its element's mean in the perfect cell. An initial-state shift has no hole, and is that of the depth of r²SCAN's 1s level, for the metals too. A shift with the hole comes from the cost in total energy of taking an electron from one atom's O 1s, In 3d, Ga 2p or Zn 2p shell and out of the cell, while the valence electrons relax, without spin, and the atoms and the other core electrons are held. That cost less the 1s level's depth is set against its mean over eight O, or two atoms of that metal, drawn at random from the perfect cell, and the difference is added to the initial-state shift. A defect's cell is aligned with the perfect one on the levels of the half of the atoms that lie furthest from the defect. The atoms described are any hydroxyl's O, the nearest metal to any H on metal and, where electrons are trapped, the nearby metal or pair of metals whose spheres gain most s electrons in r²SCAN. Beside an H, those must also match the metals that hold the electrons in our DFT code. If that leaves no O or no metal, the most changed one is added, which is that within 4 Å whose 1s level the defect moves most, up or down. In, Ga and Zn count as bonded to O within 2.65, 2.35 and 2.5 Å, and to H within 2.45, 2.2 and 2.25, and H to O within 1.3.", "film's_making": "The film is modelled by 7 cubic, periodic and stoichiometric cells of 162 atoms, with no surface and no hydrogen of their own. A learned potential cooled each from a melt, at 10 K/ps from 1,900 to 700 K, at no pressure. 3 more of this film's cells were dropped for beginning to crystallise. r²SCAN relaxed the cells to zero pressure, though a cube keeps a shear stress of about 1 GPa, and aged them: it put a vacancy (neutral, and +2) or a proton at each O, or a hydride beside each metal atom, relaxed, undid that and relaxed again, and kept any form that was over 0.04 eV lower with no O–O or metal–metal bond. A wider search can still find lower ones. A sputtered or ALD film isn't made so, and its structure may differ.", "known_errors": "An initial-state shift can have the wrong sign beside a defect: in our first 450 or so defects, r²SCAN's hole added 0.4 to 1.0 eV at a hydroxyl, and took 0.3 to 1.0 eV from a metal with trapped electrons, 0.2 ± 0.1 from a hydride's metal and 0.1 ± 0.2 from an O beside a vacancy. Beside a charged defect that was alone, with no free carriers, the shifts would be roughly 0.2 eV higher for each positive charge and lower for each negative one, which can be 100% of them, and that isn't added. The few drawn atoms leave the zero of the shifts with a hole unsure by about 0.04 eV, or 8% of a shift of 0.5 eV. In five defects' cells, a cutoff of 600 eV or four k-points moved r²SCAN's shifts by at most 0.01 eV, or 2% of their mean size. Between gases, such shifts were within about 5% of those of PySCF with all electrons, though each metal had only two or three gases. No larger cell was tried, and no second code has repeated a film.", "lab_check": "Against hydroxyls' measured O 1s shifts in eight crystalline hydroxides and oxyhydroxides, r²SCAN's were 14% (0.16 eV) off on average, mostly too small, which passes our bar of 25%. LAK's and HSE06's were 12% off. In amorphous InGaZnO₄, ZnGa₂O₄ and ZnAl₂O₄, seven separations of O 1s from a metal's line, less the same in that metal's own oxide, were 92% (0.23 eV) off in r²SCAN, which misses that bar, though the sources themselves scatter by 0.1 to 0.3 eV. The shifts of metal–metal bonds in GaSe and InSe had the right sign and were 33% too small, but are too few for a test. No shift at a vacancy or a hydride was checked.", "series": "XPS shifts: oxygen vacancies in amorphous In–Ga–Zn oxide (In:Ga:Zn = 2:1:3)", "cell": {"name": "cell 5, site 154", "atoms_with_no_defect": "In24 Ga12 Zn36 O90", "side_Å": 12.71, "film's_density_g/cm³": 6.06}, "charge": "+2", "metals_about_the_vacant_site_in_the_perfect_film": "InGaZn2", "atoms_within_4_Å_of_the_defect_or_described_below,_by_their_numbers_in_this_cell,_xyz_in_Å": "the vacant site: 0.00 0.00 0.00; O 157: -0.15 1.78 -0.25; Zn 36: -1.85 1.04 0.51; O 141: 1.79 -1.25 0.58; Ga 27: 0.37 1.15 -1.93; Zn 52: 1.30 0.11 2.02; In 4: 0.34 -2.59 -0.12; O 160: -2.31 -0.82 0.99; O 153: -0.74 0.14 -2.94; O 77: -0.25 -0.39 3.02; O 154: 2.21 0.89 -1.96; O 95: -1.33 -2.48 -1.41; O 89: 1.35 -2.14 -2.04; O 109: -2.98 0.83 -1.09; Zn 41: -0.38 -1.71 -2.95; Zn 59: -1.58 -1.73 2.61; O 119: 0.82 2.02 2.77; In 9: 3.09 -1.06 -1.54; O 151: -2.05 2.43 1.79; Zn 62: -1.12 1.47 3.15; Ga 33: -0.51 3.50 -1.00; In 23: -3.32 -1.46 -0.77; O 110: -0.77 -3.26 1.70; O 130: 0.19 2.91 -2.59; Zn 67: 0.77 3.52 1.57", "atoms": [{"line": "O 1s of atom 157", "is": "the most changed O within 4 Å", "neighbours_(and_how_many_O_each_metal_has)": "Ga at 1.87 Å (4 O), Ga at 1.92 Å (4 O), Zn at 2.00 Å (4 O)", "from_the_defect_Å": 1.8, "in_the_perfect_film": "Ga at 1.84 Å (4 O), Zn at 1.90 Å (4 O), Ga at 1.97 Å (5 O)", "moved_from_there_Å": 1.06, "initial-state_shift_in_r²SCAN_eV": 0.41, "of_which_the_change_from_the_perfect_film_eV": 0.67, "shift_with_the_hole_eV": {"r²SCAN": 0.43, "LAK": 0.45, "HSE06": 0.47}}, {"line": "Zn 2p of atom 67", "is": "the most changed metal within 4 Å", "neighbours": "O at 1.91, 1.92, 2.11 and 2.13 Å; nearest metal Ga at 2.88 Å", "from_the_defect_Å": 3.93, "in_the_perfect_film": "O at 1.90, 1.90, 1.94 and 2.06 Å; nearest metal Zn at 2.76 Å", "moved_from_there_Å": 0.95, "initial-state_shift_in_r²SCAN_eV": 0.04, "of_which_the_change_from_the_perfect_film_eV": 0.59, "shift_with_the_hole_eV": {"r²SCAN": 0.1, "LAK": 0.11, "HSE06": 0.11}}], "other_atoms_within_4_Å": {"columns": "the atom (and its neighbours), its distance from the defect in Å, its initial-state shift in r²SCAN, and the change in that from the perfect film, in eV", "rows": ["Zn 36 (4 O) 2.18 -0.34 0.10", "O 141 (In3Zn) 2.26 0.19 0.55", "Ga 27 (4 O, was 5 O) 2.28 0.30 0.41", "Zn 52 (4 O, was 5 O) 2.40 0.24 0.32", "In 4 (5 O, was 6 O) 2.62 0.40 0.27", "O 160 (InZn3) 2.64 -0.07 0.39", "O 153 (InGaZn) 3.03 0.27 0.54", "O 77 (Zn4) 3.05 0.02 0.07", "O 154 (InGa2) 3.08 0.73 0.63", "O 95 (In2GaZn) 3.15 0.56 0.23", "O 89 (In2Zn2) 3.25 0.10 0.35", "O 109 (In2GaZn) 3.28 0.09 0.07", "Zn 41 (4 O) 3.43 -0.18 0.08", "Zn 59 (5 O) 3.50 -0.23 0.01", "O 119 (Zn4) 3.52 0.04 0.35", "In 9 (6 O) 3.61 0.63 0.53", "O 151 (Zn3, was Zn4) 3.65 -0.74 -0.61", "Zn 62 (4 O) 3.65 -0.33 -0.23", "Ga 33 (4 O) 3.68 0.15 0.47", "In 23 (6 O) 3.71 -0.06 0.04", "O 110 (In2Zn2) 3.76 0.10 0.11", "O 130 (InGa2) 3.90 0.03 0.41"]}, "initial-state_shifts_in_r²SCAN_of_the_cell's_89_O": {"mean_change_from_the_perfect_film_of_the_13_within_4_Å_eV": 0.29, "greatest_eV": {"here": 0.75, "at_the_same_sites_in_the_perfect_film": 0.69}, "number_over_+0.8_eV": {"here": 0, "at_the_same_sites_in_the_perfect_film": 0}}, "rough_addition_to_the_shifts_beside_the_defect_if_it_were_alone,_with_no_background_or_free_carriers,_as_a_point_charge_in_the_film's_calculated_static_permittivity_eV": 0.37, "mean_seconds_for_one_hole_on_16_vCPUs,_with_the_last_two_starting_from_r²SCAN's_orbitals": {"the start in PBEsol": 212, "r²SCAN": 324, "LAK": 364, "HSE06": 2028}, "run_times": ["r²SCAN ground state, with core levels and field gradients, in VASP, 2 runs (161 to 162 atoms): 558 to 600 s each on 16 vCPUs (AMD EPYC, Intel Xeon).", "single points with a core hole in r²SCAN, then LAK, then HSE06, in VASP, 2 runs (161 atoms): 2,569 to 3,293 s each on 16 vCPUs (AMD EPYC).", "LAK ground state, with core levels and field gradients, in VASP (161 atoms): 502 s on 16 vCPUs (AMD EPYC).", "HSE06 ground state, with core levels and field gradients, in VASP (161 atoms): 3,371 s on 16 vCPUs (AMD EPYC)."]}